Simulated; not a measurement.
{"formula": "Ca2NiIn2", "space_group": "C2/m", "property": "plasma frequency and Fermi velocity", "method": {"name": "r²SCAN", "program": "The DFT code and BoltzTraP2 26.3.1", "known_error": "In our tests on 28 metals, its plasma frequencies missed the measured ones by 13% in the median and were mostly too high, most of all in the magnets Fe and FeSn, at 1.7 and 2.6 times the measured."}, "notes": ["BoltzTraP2 interpolated the bands from 2017 irreducible k-points. The sums over the Fermi surface are at 300 K, without spin–orbit coupling. The plasma frequency is Drude's, unscreened. All electrons are taken to have one mean free path λ, which isn't calculated. Correlations that make electrons heavier are left out."], "structure": {"cell": {"a": 11.441, "b": 4.179, "c": 11.57, "beta": 114.79}, "sites": [["Ca", "4i", 0.007, 0, 0.1646], ["Ca", "4i", 0.1952, 0, 0.623], ["Ni", "4i", 0.305, 0, 0.1732], ["In", "4i", 0.3202, 0, 0.9423], ["In", "4i", 0.4783, 0, 0.6182]], "relaxed_in": "r²SCAN", "starting_structure": "a calculated one from the Alexandria database"}, "values": {"plasma_frequency_eV": 3.66, "rms_fermi_velocity_1e5_m_per_s": 4.61, "resistivity_times_mean_free_path_1e-16_ohm_m2": 18.7, "lowest_plasma_frequency_eV": 2.42, "highest_plasma_frequency_eV": 4.97, "resistivity_times_mean_free_path_along_best_axis_1e-16_ohm_m2": 11.1, "resistivity_times_mean_free_path_along_worst_axis_1e-16_ohm_m2": 36.1}, "ground_state": {"method": "r²SCAN", "program": "dft", "energy_above_hull_meV_per_atom": 61, "magnetic_order": "none"}, "notes_on_the_results": {"notes": ["The plasma frequency is 4.97 eV along b, 3.10 at 8° from the normal to the ab plane and 2.42 at 8° from a, with a root mean square of 3.66. On their own k-mesh, these sums have 0.60 states per eV and atom at the Fermi level.", "The resistivity times λ is 11.1 × 10⁻¹⁶ Ω m² along b, 23.4 normal to the ab plane and 36.1 along a, with a harmonic mean of 18.7."]}, "run_times": {"this_property": ["r²SCAN single point with band energies, 8 runs (10 atoms, 200 k-points): from 11 s (bands at 96 k-points) to 34 s (bands at 1,009 k-points) on 16 vCPUs (AMD EPYC), summing to 3.5 min.", "BoltzTraP2, band interpolation and Boltzmann transport, 4 runs (10 atoms, 7 bands): from 4 s (96 irreducible k-points) to 19 s (2,017 irreducible k-points) on 4 vCPUs (AMD EPYC), summing to 33 s.", "Together these used 59 vCPU-minutes."]}}